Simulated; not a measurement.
{"formula": "V2MoMn", "space_group": "Fm-3m", "property": "optical response and colour of a metal", "method": {"name": "r²SCAN", "program": "dft", "known_error": "In our tests on 21 metals, its reflectance near 633 nm missed the measured one by 4 percentage points in the median, but by 19 to 28 in copper, TiN and AuAl₂, and in an earlier test by 38 in VN."}, "notes": ["The spectrum is that of independent particles, without local fields or spin–orbit coupling. The free electrons' damping isn't calculated, but taken as 0.1 eV. The transitions between bands are smeared by 0.1 eV, and their lifetimes, which would smooth peaks and dips, are left out.", "A reflectance is a flat surface's at normal incidence, and the colour is that of its mirror reflection in daylight. They and ε are means over polarisations. The film is free-standing and has that mean ε, and the sunlight is AM1.5G. The sphere is far smaller than the wavelength, and a value for a range is a mean over photon energy. The dip is the lowest clear local minimum from 390 to 750 nm, and its place is only rough.", "These are the figures of the magnetic order that is given, and can change much with that order. The plasma energy and colour can be far off if the moments are false.", "The lowest plasmon is taken as the first energy at which ε₁ rises through zero with an ε₂ under 2, or under 5 if that zero is sharp. The strongest peak of energy loss can lie far higher. Over 8 eV ε₁ often grazes zero, so the plasmon can be many eV wide, and another zero could have counted. Its energy hasn't been tested against measurement.", "The remaining notes are on the crystal's structure and ground state.", "r²SCAN can give a metal moments that are too large, or that the real one lacks, and can choose the wrong order."], "values": {"unscreened_plasma_energy_of_free_electrons_eV": 5.44, "lowest_plasmon_eV": 10.52, "interband_onset_eV": null, "reflectance_percent": {"450 nm": 59, "550 nm": 52, "633 nm": 54, "650 nm": 54}, "permittivity_at_633_nm": {"ε1": 6.8, "ε2": 26}, "dip_in_reflectance": {"wavelength_nm": 530, "reflectance_percent": 52}, "interband_ε2": {"0.5 eV": 59, "0.75 eV": 43, "1 eV": 41, "1.25 eV": 32, "1.5 eV": 27, "2 eV": 25, "3 eV": 29, "5 eV": 13}, "colour_CIELAB": {"L*": 78, "a*": 3, "b*": -5, "C*": 6}, "sunlight_absorbed_by_an_opaque_piece_percent": 40, "daylight_through_a_10_nm_film_percent": 17, "absorption_of_a_small_sphere_in_water_um2_per_um3": {"400 to 700 nm": 8.3, "700 to 1350 nm": 4.5}, "mean_interband_ε2_from_800_to_2500_nm": 40}, "structure": {"cell": {"a": 6.025}, "sites": [["V", "8c", 0.25, 0.25, 0.25], ["Mo", "4a", 0, 0, 0], ["Mn", "4b", 0.5, 0.5, 0.5]], "relaxed_in": "r²SCAN", "starting_structure": "a calculated one from the Alexandria database"}, "ground_state": {"method": "r²SCAN", "program": "dft", "energy_above_hull_meV_per_atom": 27, "magnetic_order": "ferrimagnetic"}, "notes_on_the_results": {"notes": ["The mean ε₁ first rises through zero at 1.44 eV, but with an ε₂ of 29 that is too damped to count as a plasmon. The lowest zero that is sharp, or has little loss, is the plasmon at 10.52 eV.", "Up to 8 eV, the mean ε₂ of the transitions between bands has local peaks of 60 at 0.5 eV and 33 at 2.8 eV. It is already over 1 at 0.3 eV, the lowest energy that is looked at, so no onset is given. A clear window, in which it stays under 1 just above the plasmon, is looked for only where the plasmon lies under 5 eV.", "The absorption of a small sphere of it in water has no strong, clear peak between 0.5 and 5 eV, but rises to 31 μm² per μm³ by 5 eV. The sphere's plasmon needs ε₁ near −3.5 and a small ε₂."]}, "run_times": {"this_property": ["r²SCAN single point with independent-particle optics (4 atoms, 16×16×16 k-mesh, 66 bands, k·p interpolation between the k-points, spin-polarised): 76 s on 4 vCPUs (AMD EPYC)."]}}